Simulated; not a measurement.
{"formula": "BiCoSeO6", "space_group": "P-31c", "property": "refractive index and optical absorption", "method": {"name": "r²SCAN+U by independent particles, moved to HSE06's gap, without excitons, local fields, phonons or spin–orbit coupling", "program": "dft", "known_error": "In our tests on 54 crystals with direct gaps over 1.2 eV, it missed the refractive index measured below the gap by 3% on average, while Abbe numbers were about a quarter too high, and absorption near the edge was often only half the measured."}, "notes": ["If p, d or f levels of Bi form a band edge, spin–orbit coupling mixes them, which can brighten a weak or forbidden transition, though not one that parity forbids, and can shrink the spread between polarisations.", "The onsets share the error of HSE06's gap. In our tests on eight compounds of Cr, Fe, Co or Ni without moments, HSE06's gap was always wider than the measured one, by 0.5 to 2.3 eV, about as much as it lay above plain r²SCAN's.", "The remaining notes are on the crystal's structure and ground state.", "In a compound of low-spin Fe, Co or Ni without moments, the gap in r²SCAN+U can be too wide as well as too narrow.", "With spin–orbit coupling a gap in r²SCAN+U is usually too narrow, so it needn't be nearer the real one than the gap without."], "caution": "Some of these results are doubtful; see the notes after them.", "values": {"refractive_index_at_long_wavelengths": 2.31, "electronic_permittivity": 5.32, "refractive_index_at_589_nm": 2.41, "refractive_index_at_589_nm_by_polarisation": {"across c": 2.43, "along c": 2.38}, "birefringence_at_long_wavelengths": 0.034, "birefringence_at_589_nm": 0.043, "abbe_number": 16, "onset_of_direct_absorption_at_1_per_μm_eV": 3.24, "onset_above_band_gap_eV": 0.19, "onset_of_direct_absorption_at_10_per_μm_eV": 3.86, "direct_absorption_at_589_nm_per_μm": 0, "efficiency_of_an_ideal_solar_cell_0.5_μm_thick_by_direct_absorption_percent": 2.4}, "structure": {"cell": {"a": 4.902, "c": 10.017}, "sites": [["Bi", "2b", 0, 0, 0], ["Co", "2c", "1/3", "2/3", 0.25], ["Se", "2d", "2/3", "1/3", 0.25], ["O", "12i", 0.0131, 0.3821, 0.6477]], "relaxed_in": "r²SCAN+U (U = 2.3 eV on Co)", "starting_structure": "a guess, made by putting other elements into another crystal's structure, and relaxing or resizing it with learned potentials"}, "ground_state": {"method": "r²SCAN+U", "program": "dft", "energy_above_hull_meV_per_atom": 38, "magnetic_order": "none"}, "notes_on_the_results": {"notes": ["Every transition is moved up by 0.97 eV, which makes the least direct gap 3.21 eV, as in HSE06. The band gap in HSE06 is 3.05 eV, and without phonons nothing is absorbed between the two.", "The transition across r²SCAN+U's least direct gap, at M, is weak: its Kane energy 2|p|²/m is 0.20 eV, as a mean over polarisations (0.30 across c and 0.00 along c). The first transition at that point whose mean Kane energy is 1 eV or more lies 2.31 eV higher.", "Some polarisation reaches 1 per μm at 3.22 eV, and at 3.38 eV all of them do, a spread of 0.16 eV. By axis, it is first reached at 3.22 eV across c and 3.38 eV along c.", "Up to 10 eV, the mean ε₂, smoothed, has peaks of 5.4 at 4.5 eV, 6.2 at 6.1 eV and 6.9 at 7.4 eV.", "Sunlight (AM1.5G) offers 1.6 mA/cm² above the band gap of 3.05 eV, of which a film 500 nm thick on a mirror, with no reflection at its front, absorbs 1.0 by direct transitions. With only the radiative loss of a perfect absorber with that gap, a film's efficiency would be 2.4%.", "Spin–orbit coupling, which is left out, narrows the least direct gap by 0.24 eV, and may move the onsets by as much.", "If this gap lies between the filled and the empty d levels of Co, HSE06 may overstate it, since in pyrite it sets such levels over 1 eV farther apart than GW does (Zhang and Jiang, 2021, Front. Chem. 9, 747972). The onsets would then be too high, and the index too low."]}, "run_times": {"this_property": ["HSE06 single point with band energies (18 atoms, 48 k-points, bands at 1 k-point): 31 s on 16 vCPUs (AMD EPYC).", "r²SCAN+U single point with independent-particle optics, 2 runs (18 atoms, 256 k-points): 33 s (1 k-point for the optics, 35 empty bands) and 12 min (59 empty bands) on 4 vCPUs (AMD EPYC).", "Together these used 60 vCPU-minutes."]}}